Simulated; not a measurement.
{"formula": "Cr2WF8", "space_group": "P-1", "property": "lattice thermal conductivity", "of": {"temperature_K": 300}, "method": {"name": "the phonons' Boltzmann equation with three-phonon, four-phonon and isotope scattering but none by spins, and wave-like tunnelling between branches, on forces from r²SCAN+U", "program": "The DFT code, phono3py 4.13 and FourPhonon 1.3, with our own scripts for the force constants", "known_error": "In our test of r²SCAN near 300 K on 7 crystals with such strongly damped phonons, it was typically a factor of 1.4 from the measured value, and mostly too low. None of those was a metal or a magnet, or held hydrogen."}, "notes": ["The crystal is taken as perfectly ordered, and any mixing of its elements on one kind of site, as in a solid solution, would usually lower the conductivity, and greatly if their masses differ widely.", "The conductivity is a mean over directions, for the perfect lattice as it is at 0 K, whether or not that survives to this temperature.", "The force constants were fitted to the forces in 70 randomly displaced supercells, with Born charges found by perturbation theory with PBEsol+U, on the crystal as relaxed in that, with a U of 2.8 eV on Cr and 6.2 eV on W.", "The forces are those of the antiferromagnetic state that was calculated, at 0 K. Heat that the spins carry is left out, and so is their scattering of phonons. That scattering would lower the lattice's part, above all where the spins are disordered. In our test at 300 K, MnF₂, MnO and MnTe, and NiO and Fe₂O₃ with a U, came out at 0.7 to 1.4 times their measured conductivities, but Cr₂O₃ at 3.4 times.", "The strongest bonds set the cubic forces' share, which says little of a loosely held atom.", "The carriers' medians are weighted by the heat that each mode carries, and that of the free path needn't be the product of the other two. These medians follow whichever modes still carry the heat, so more scattering can raise them.", "The carriers' speed along a direction is only its part that way, and the figures that name no direction are of the mean.", "Branches are counted from the lowest at each wavevector.", "The phonons' mesh has 819 wavevectors, and a listed mode's share of the heat is that of all its equivalent wavevectors together. The modes nearest Γ also stand for the longer waves that the mesh misses, so their shares, and those of the lowest frequencies, depend on the mesh. The four-phonon rates are sampled at random, so the lifetime and share of a mode that is scattered mostly that way can be far off.", "Tunnelling between branches is in the conductivity, and is left out of the shares of the heat and of the medians.", "An element's sites are numbered in the order in which the structure lists them.", "The heat capacity and the diffusivity too are the vibrations' alone.", "Wavevectors q are in the reciprocal axes of the conventional cell.", "The values leave out spin–orbit coupling.", "The remaining notes are on the crystal's structure and ground state.", "The gap in r²SCAN+U may be too narrow, but a U on Mo or W can also open a gap in a crystal that is really a metal.", "The magnetic orders were compared without spin–orbit coupling, which is strong on W, and can change which is lowest.", "r²SCAN+U can choose the wrong magnetic order, or give one to a crystal that really has none."], "caution": "Some of these results are doubtful; see the notes after them.", "structure": {"cell": {"a": 4.01, "b": 5.866, "c": 6.536, "alpha": 68.66, "beta": 87.91, "gamma": 88.51}, "sites": [["Cr", "2i", 0.2386, 0.3516, 0.3919], ["W", "1a", 0, 0, 0], ["F", "2i", 0.2319, 0.1049, 0.6984], ["F", "2i", 0.2438, 0.6898, 0.1423], ["F", "2i", 0.2618, 0.6368, 0.6028], ["F", "2i", 0.2535, 0.1806, 0.1366]], "relaxed_in": "r²SCAN+U (U = 1 eV on Cr and 3 eV on W)", "starting_structure": "a calculated one from the Alexandria database"}, "values": {"conductivity_W_per_m_K": 2.8, "conductivity_by_axis_W_per_m_K": {"a": 3.6, "b": 1.7, "c": 2.4}, "principal_conductivities_W_per_m_K": [1.4, 3.4, 3.6], "isotopically_pure_conductivity_W_per_m_K": 2.8, "conductivity_in_100_nm_grains_W_per_m_K": 2.4, "conductivity_by_axis_within_one_100_nm_grain_W_per_m_K": {"a": 3.2, "b": 1.4, "c": 2.0}, "frequency_below_which_heat_is_carried_in_100_nm_grains_cm-1": {"50%": 60, "90%": 251}, "percent_of_heat_by_the_lowest_three_branches_in_100_nm_grains": 59, "lattice_thermal_diffusivity_mm2_per_s": 1.0, "isochoric_heat_capacity_MJ_per_m3_K": 2.7, "heat_carriers": {"median_free_path_nm": 9.3, "median_speed_km_per_s": 2.5, "median_lifetime_ps": 3.6, "percent_of_heat_capacity_that_carries_half_the_heat": 1.5}, "heat_carriers_along_the_best_direction": {"median_speed_km_per_s": 2.1, "median_lifetime_ps": 2.1, "percent_of_heat_capacity_that_carries_half_the_heat": 2.1}, "heat_carriers_along_the_worst_direction": {"median_speed_km_per_s": 1.8, "median_lifetime_ps": 3.7, "percent_of_heat_capacity_that_carries_half_the_heat": 0.46}, "frequency_below_which_heat_is_carried_cm-1": {"50%": 49, "90%": 239}, "percent_of_heat_by_frequency_cm-1": {"0 to 50": 52, "50 to 100": 17, "100 to 150": 10, "150 to 200": 7, "200 to 250": 5, "250 to 300": 3, "over 300": 5}, "percent_of_heat_by_branch": {"1": 24, "2": 26, "3": 17, "4": 2, "5": 3, "6": 3, "7 to 33": 26}, "modes_that_carry_the_most_heat": [{"branch": 3, "at": "q = (0, 1/9, 0)", "equivalent_wavevectors": 2, "frequency_cm-1": 31, "speed_km_per_s": 5.7, "lifetime_ps": 17, "percent_of_heat": 3.0}, {"branch": 2, "at": "q = (0, 1/9, 1/7)", "equivalent_wavevectors": 2, "frequency_cm-1": 8, "speed_km_per_s": 5.4, "lifetime_ps": 15, "percent_of_heat": 2.7}, {"branch": 2, "at": "q = (1/13, 0, 0)", "equivalent_wavevectors": 2, "frequency_cm-1": 16, "speed_km_per_s": 2.4, "lifetime_ps": 76, "percent_of_heat": 2.4}, {"branch": 2, "at": "q = (0, 1/9, 0)", "equivalent_wavevectors": 2, "frequency_cm-1": 15, "speed_km_per_s": 3.4, "lifetime_ps": 25, "percent_of_heat": 1.6}, {"branch": 3, "at": "q = (0, 0, 1/7)", "equivalent_wavevectors": 2, "frequency_cm-1": 41, "speed_km_per_s": 5.6, "lifetime_ps": 7.5, "percent_of_heat": 1.5}, {"branch": 1, "at": "q = (0, 1/9, 0)", "equivalent_wavevectors": 2, "frequency_cm-1": 13, "speed_km_per_s": 2.5, "lifetime_ps": 38, "percent_of_heat": 1.3}, {"branch": 1, "at": "q = (0, 1/9, 1/7)", "equivalent_wavevectors": 2, "frequency_cm-1": 6, "speed_km_per_s": 2.1, "lifetime_ps": 43, "percent_of_heat": 1.2}, {"branch": 3, "at": "q = (1/13, 0, 0)", "equivalent_wavevectors": 2, "frequency_cm-1": 35, "speed_km_per_s": 4.7, "lifetime_ps": 9.8, "percent_of_heat": 1.2}], "heat_capacity_weighted_anharmonic_linewidth_percent_of_frequency": 5.2, "cubic_forces_at_classical_thermal_displacements_percent_of_harmonic": 20, "four_phonon_percent_of_heat_carrying_phonons_scattering": 16, "tunnelling_percent_of_conductivity": 18}, "ground_state": {"method": "r²SCAN+U", "program": "dft", "energy_above_hull_meV_per_atom": 191, "magnetic_order": "antiferromagnetic"}, "notes_on_the_results": {"notes": ["The direction of the lowest principal value lies 24° from b.", "The conductivity would be 18% higher without four-phonon scattering, and 1% lower in the relaxation-time approximation.", "Our own correction for the longest sound waves, which phono3py's mesh samples poorly, gives 9% of the conductivity.", "The grains' walls are taken to scatter every phonon. The conductivity in grains includes 0.51 W/(m K) of tunnelling, which was calculated again with the walls' scattering added to the modes' widths. The values by axis within one grain include tunnelling.", "Tunnelling isn't calculated again for the mean values without four-phonon scattering and with one isotope of each element, but is held at 0.51 W/(m K).", "By the fitted force constants, the lowest optical mode at Γ is 73 cm⁻¹, with 88% of its kinetic energy on F (36% on F2 and 32% on F4) and 12% on Cr; and the lowest mode of the waves that double the cell, at q = (0, 1/2, 1/2), is 19 cm⁻¹, with 39% of its kinetic energy on W, 33% on F (12% on F3) and 28% on Cr. Under 40 cm⁻¹ the fit can be off by tens of cm⁻¹, and can hide a weak instability. A mode can be low because its atoms are heavy, so these shares needn't show which atom is held most loosely.", "At 300 K its phonons are strongly damped. Heat then also shifts their frequencies, which is left out, and can change the value by a third or more.", "A separate calculation of its harmonic spectrum, by frozen waves, found no imaginary mode at its own wavevectors.", "The remaining notes are on the crystal's structure and ground state.", "The lowest calculated mixture of competing phases rests on the fitted energy of W, with which that metal's compounds are usually off by 0.1 eV for each of its atoms, and seldom by over 0.3. Alloys and other metal-rich compounds of W are left out in r²SCAN+U, and one of them might lower the mixture."]}, "run_times": {"this_property": ["Drawing of randomly displaced supercells: 2 s on 4 vCPUs (AMD EPYC).", "r²SCAN+U single point, 74 runs (spin-polarised): from 38 s (66 atoms, 12 k-points) to 13 min (110 atoms, 16 k-points) on 16 vCPUs, summing to 3.8 h.", "PBEsol+U single point, 4 runs (22 atoms, spin-polarised): from 18 s (3×3×3 k-mesh, light settings) to 34 s (36 k-points) on 4 vCPUs (Intel Xeon), summing to 1.7 min.", "PBEsol+U single point (22 atoms, 150 k-points, spin-polarised): 44 s on 16 vCPUs (Intel Xeon).", "PBEsol+U search for the lowest filling of the orbitals, 2 runs (22 atoms, 8 k-points, spin-polarised, light settings): 13 s to 1.7 min each on 4 vCPUs (Intel Xeon).", "PBEsol+U relaxation (22 atoms, 36 k-points, spin-polarised, 8 steps): 28 s on 16 vCPUs (Intel Xeon).", "PBEsol+U single point with band energies, 2 runs (22 atoms, 150 k-points, spin-polarised): 37 s (bands at 54 k-points) and 50 s (bands at 145 k-points) on 16 vCPUs (Intel Xeon).", "PBEsol+U DFPT permittivity and Born charges with their ground state (22 atoms, 60 k-points, further k-points of its own for the field's response, spin-polarised): 87 s on 16 vCPUs (Intel Xeon).", "phono3py and FourPhonon, phonon Boltzmann transport with three-phonon scattering and randomly sampled four-phonon processes, after a fit of force constants to given forces (11 atoms, 819 three-phonon q-points): 11 min on 16 vCPUs (AMD EPYC).", "Together these used 66 vCPU-hours."]}}